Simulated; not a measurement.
{"step": "(CH3)3CN* → CH3C(CH3)N* + CH3*", "face": "hexagonal MoSi₂(10-11)", "about": "Part of a network of reactions for the thermal atomic layer deposition of MoSi2 on itself. The slab was cut from the crystal at rev-vdW-DF2's lattice (a = 4.612, c = 6.600 Å), and is 6.8 Å thick, with its lowest 45% of atoms held and Si outermost. In rev-vdW-DF2 it had the lowest surface energy, by only 0.7%, of 24 endings of 6 low-index faces that aren't polar, each in its smallest cell, at chemical potentials midway between those of the film's equilibria with its two neighbouring solids. In rev-vdW-DF2's tests of this slab with Cl, CO and an adatom, a finer k-mesh than the energies' moved an energy of adsorption by up to 0.02 eV (1.5%), a wider cell (where the site was the same) by 0.02 eV (1.3%), and more held layers by 0.03 eV (2.0%), where the percentages are of those energies' mean size. The solid MoSi2 of a cycle's reactions is the usual form, against which this one's static energy is +0.028 eV an atom in rev-vdW-DF2. The film is taken to be this form of the crystal, though it may grow in another, or be amorphous.", "method": "Plane-wave PAW DFT in our DFT code. rev-vdW-DF2 made the structures and vibrations, from starts that learned potentials proposed, and r²SCAN+rVV10, optB88-vdW and RPBE are single points on those structures. optB88-vdW is close kin to rev-vdW-DF2, so their agreement shows little, and RPBE has no dispersion, so it binds large fragments too weakly. A star marks what is adsorbed. Each fragment is alone in its cell on a clean face, where a film that grows is crowded and rough. Energies are electronic, with no zero-point energy unless they say so. The slab is Mo18Si42, with its lowest 27 atoms held, in a cell of 1.07 nm² by 25 Å, with a dipole correction. Its k-mesh is 2×2 shifted for structures and 3×3 for energies, which are extrapolated from a Gaussian smearing of 0.2 eV. Each energy had a search for lower electronic states. rev-vdW-DF2's also tested for a magnet, and the other methods have spin only where it found one. Wavenumbers are with the slab held still, so by the reduced mass the stretch of a bond to one of its atoms is too low, by up to about half where that atom is much the lighter. Reactants and products are each at their lowest found, and apart, from runs that aren't among those timed here. Atoms count as bonded within 1.22 times the sum of their covalent radii plus 0.1 Å, and hollows of different stacking aren't told apart.", "search": "The learned potential PET-MAD began 18 scans and 40 guesses with the bonds half made, and refined the lowest, which it also tried at 24 other places. Another learned potential climbed from 32 copies of the lowest tops. DFT tried 4 of the lowest paths, and a lower one may exist. Moves between sites and conformers are taken to be faster than the step. One calculator jumped between all these structures, which is the likely cause of any warning on its trajectory's energy.", "known_errors": ["Against 15 barriers of small molecules on Ru, Rh, Ir and NiAl, derived from measurements (three are those of functionals that match molecular beams, one of them RPBE), the mean absolute error was 0.41 eV (46% of the mean size) in rev-vdW-DF2, 0.50 (55%) in r²SCAN+rVV10, 0.35 (39%) in optB88-vdW and 0.16 (18%) in RPBE. On average rev-vdW-DF2 put the 7 from the gas 0.56 eV (77%) too low, the 5 splittings on the surface 0.29 eV (31%) too low and the 3 recombinations 0.28 eV (22%) too high. In rev-vdW-DF2, 29 differences between them of over 0.2 eV (0.87 on average) were 58% off, and 86% had the right sign. So rev-vdW-DF2 missed our pass mark (0.2 eV and 25%, with differences under 50% off and 85% right in sign). RPBE met it. Trends between faces are barely tested. No measured case had a halogen, a precursor or a large ligand, or was on Mo or a silicide.", "A random 162 steps were searched again on PET-MAD alone, about three times as hard and from another seed. In rev-vdW-DF2 its top was over 0.1 eV lower (about 14% of a typical barrier) in 24, and that much higher in 11. Only 10 of the lower ones were converged saddles that lead to the products, and those were at most 0.5 eV lower.", "As a test of the program alone, VASP made r²SCAN+rVV10 single points on the same structures for 1099 steps of smaller fragments without spin. Its barriers differed from our DFT code's by a mean 0.004 eV (0.6% of their mean size), and by at most 0.03."], "outcome": "The top is a saddle that was converged on DFT's forces, with a negative curvature along its mode. DFT relaxations from its two sides gave the structures before and after it. Those could stop at 0.05 eV/Å, so either may be a shelf and no true minimum.", "top_above_the_reactants_eV": {"rev-vdW-DF2": 2.04, "r²SCAN+rVV10": 2.08, "optB88-vdW": 2.04, "RPBE": 1.98, "range": "0.10 eV, 5% of their mean size (0.04 eV without RPBE)"}, "reaction_energy_eV": {"rev-vdW-DF2": -0.22, "r²SCAN+rVV10": -0.41, "optB88-vdW": -0.2, "RPBE": -0.47, "range": "0.27 eV, 83% of their mean size (0.21 eV without RPBE)", "signs": "agree"}, "rates": {"about": "By transition-state theory, at kT/h over the highest in free energy of the top and the two sides, with no tunnelling, diffusion or count of equivalent paths. Where two fragments meet, a constant is per site, and is to be multiplied by both coverages. The adsorbate's atoms vibrate harmonically on a rigid slab, with imaginary modes and those under 50 cm⁻¹ raised to that, which understates the entropy of what is loosely bound.", "°C": [200, 300, 400], "forward": {"rev-vdW-DF2_zero_point_change_to_the_top_eV": -0.12, "rev-vdW-DF2_prefactor_over_the_top_at_300_°C_per_s": "2.3e+13", "log10_rate_constant_per_s": {"rev-vdW-DF2": [-7.2, -3.6, -1.0], "r²SCAN+rVV10": [-7.7, -3.9, -1.3], "optB88-vdW": [-7.2, -3.5, -0.9], "RPBE": [-6.6, -3.1, -0.5], "range": [1.1, 0.8, 0.8], "range_without_RPBE": [0.5, 0.4, 0.4]}}, "backward": {"rev-vdW-DF2_zero_point_change_to_the_top_eV": -0.02, "rev-vdW-DF2_prefactor_over_the_top_at_300_°C_per_s": "7.7e+11", "log10_rate_constant_per_s": {"rev-vdW-DF2": [-12.0, -7.9, -4.9], "r²SCAN+rVV10": [-14.5, -9.9, -6.7], "optB88-vdW": [-11.7, -7.6, -4.7], "RPBE": [-14.0, -9.5, -6.3], "range": [2.8, 2.3, 2.0], "range_without_RPBE": [2.8, 2.3, 2.0]}}}, "in_rev-vdW-DF2": {"apart": {"(CH3)3CN*": "N to 1 Mo and 2 Si", "CH3*": "C to 1 Si", "CH3C(CH3)N*": "N to 1 Mo and 1 Si"}, "along_the_path": {"before": {"eV_against_the_top_on_the_structures_mesh": -1.77, "parting_C5–C10_Å": 1.54, "bonded": "N to 1 Mo and 1 Si"}, "top": {"eV_against_the_top_on_the_structures_mesh": 0.0, "parting_C5–C10_Å": 2.13, "bonded": "C to 1 Si (×2); N to 1 Mo and 1 Si"}, "after": {"eV_against_the_top_on_the_structures_mesh": -1.37, "parting_C5–C10_Å": 3.35, "bonded": "C to 1 Mo; C to 1 Si; N to 1 Mo and 1 Si"}}, "at_the_top": {"bonds_to_the_slab_Å": {"C5–Si(s)": [2.39], "C10–Si(s)": [2.2], "N14–Si(s)": [1.74], "N14–Mo(s)": [2.08]}, "own_bonds_Å": {"C1–C5": 1.5, "C5–C6": 1.5, "C5–N14": 1.4}, "bader_charge_e": -1.24, "bader_charges_e": {"C1": 0.02, "C5": 0.43, "C6": 0.02, "C10": -0.42, "N14": -1.51}, "work_function_eV": {"clean": 5.07, "with_it": 4.12}, "d_band_centre_of_the_bonded_atoms_when_clean_eV": -0.1, "largest_move_of_a_slab_atom_Å": 0.65, "wavenumbers_cm-1": "425i 61 82 110 149 188 231 252 275 284 336 389 459 468 684 698 736 820 878 953 1001 1045 1179 1186 1232 1332 1343 1382 1400 1405 1409 1424 1432 2911 2917 2918 2984 2986 2994 3029 3032 3062", "structure_Å": "C1 0.00 0.00 2.70; H2 -0.86 0.59 2.34; H3 0.90 0.62 2.55; H4 -0.10 -0.21 3.78; C5 0.19 -1.25 1.89; C6 1.26 -2.19 2.38; H7 1.17 -3.18 1.91; H8 1.27 -2.29 3.47; H9 2.23 -1.77 2.06; C10 -1.60 -2.21 2.52; H11 -0.95 -2.61 3.31; H12 -2.22 -1.40 2.93; H13 -2.25 -3.06 2.25; N14 0.05 -1.13 0.51; Si(s) -1.54 -1.83 0.35; Mo(s) 1.01 -0.26 -1.11"}}, "run_times": ["a search for a fragment's poses with the learned potential PET-MAD (74 atoms): 861 s on 16 vCPUs (Intel Xeon).", "a search for a step's saddles with the learned potential PET-MAD (74 atoms): 1,408 s on 16 vCPUs (Intel Xeon).", "rev-vdW-DF2 search for a saddle and its ends in our DFT code, with the learned potential PET-MAD choosing the steps, 2 runs (74 atoms): 1,070 to 1,251 s each on 16 vCPUs (Intel Xeon).", "rev-vdW-DF2 relaxation of a slab in our DFT code (60 atoms): 35 s on 16 vCPUs (Intel Xeon).", "rev-vdW-DF2 single point on a slab in our DFT code, with a search for lower electronic states, 3 runs (60 to 74 atoms): 21 to 159 s each on 16 vCPUs (AMD EPYC, Intel Xeon).", "r²SCAN+rVV10 single point on a slab in our DFT code, with a search for lower electronic states, 2 runs (60 to 74 atoms): 94 to 127 s each on 16 vCPUs (Intel Xeon).", "optB88-vdW single point on a slab in our DFT code, with a search for lower electronic states, 2 runs (60 to 74 atoms): 29 to 38 s each on 16 vCPUs (AMD EPYC, Intel Xeon).", "RPBE single point on a slab in our DFT code, with a search for lower electronic states, 2 runs (60 to 74 atoms): 23 to 33 s each on 16 vCPUs (AMD EPYC, Intel Xeon).", "searches for saddles and their ends with a learned potential, and not DFT (74 atoms): 27 s on one shared H100.", "rev-vdW-DF2 force constants of an adsorbate by finite differences in our DFT code, 3 runs (74 atoms): 309 to 606 s each on 16 vCPUs (AMD EPYC, Intel Xeon)."]}